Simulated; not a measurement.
{"formula": "BaAu6Al4", "space_group": "P1", "property": "Bader charges", "method": {"name": "r²SCAN, with Bader's analysis of the density", "program": "our DFT code", "known_error": "In our tests on over 100 crystals, our DFT code's and VASP's mean charges of an element differed by 0.01 e in the median, and by about 0.3 e at most, in perchlorates, where our DFT code's match a calculation with all the electrons."}, "notes": ["Sites are numbered by element in the order of the structure's list, and are given only where an element's atoms differ by 0.05 e or more.", "A Bader charge is not an oxidation state: in a salt it's usually smaller, and in an alloy it also counts how the atoms share the space.", "Our own script averages the atoms' charges, and gives any maximum of the density on a bond between two like atoms of a non-metal or metalloid to those atoms.", "Electrons between the atoms, as in an electride, count as an atom's unless the density has a maximum there.", "The values leave out spin–orbit coupling."], "values": {"mean_charges_e": {"Ba": 1.37, "Au": -1.42, "Al": 1.79}, "charges_of_unlike_sites_e": {"Au1": -1.47, "Au2": -1.26, "Au3": -1.34, "Au4": -1.41, "Au5": -1.73, "Au6": -1.32, "Al1": 1.88, "Al2": 1.78, "Al3": 1.65, "Al4": 1.86}, "mean_basin_volumes_Å3": {"Ba": 25.2, "Au": 27.7, "Al": 8.4}}, "structure": {"cell": {"a": 6.594, "b": 6.648, "c": 6.838, "alpha": 118.38, "beta": 116.14, "gamma": 92.07}, "sites": [["Ba", "1a", 0, 0, 0], ["Au", "1a", 0.1077, 0.076, 0.584], ["Au", "1a", 0.2047, 0.5224, 0.0185], ["Au", "1a", 0.508, 0.5298, 0.4669], ["Au", "1a", 0.5855, 1.0142, 0.2511], ["Au", "1a", 0.6855, 0.3474, 0.7838], ["Au", "1a", 0.9502, 0.4488, 0.5108], ["Al", "1a", 0.4076, 0.6367, 0.8109], ["Al", "1a", 0.423, 0.9065, 0.4904], ["Al", "1a", 0.5269, 0.2648, 0.0347], ["Al", "1a", 0.9617, 0.633, 0.2718]], "relaxed_in": "r²SCAN", "starting_structure": "a calculated one from the Alexandria database"}, "ground_state": {"method": "r²SCAN", "program": "our DFT code", "energy_above_hull_meV_per_atom": 77, "magnetic_order": "none"}, "run_times": {"this_property": ["Our DFT code, r²SCAN single point with Bader charges (11 atoms, 448 k-points): 48 s on 16 vCPUs (AMD EPYC)."]}}